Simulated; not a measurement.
{"property": "adsorption energy", "adsorbate": "AlMe3", "adsorbate_name": "trimethylaluminium", "adsorbate_formula": "C3H9Al", "surface": "bare Pt(111)", "series": ["Adsorption of the methylaluminium chlorides on bare Pt(111), changing the number of Cl", "Adsorption of compounds of Al on bare Pt(111), changing the ligands", "Adsorption of the compounds MMe3 on bare Pt(111), changing the central atom M", "Adsorption of AlMe3 on the close-packed faces of bare metals, changing the metal"], "definition": "The energy of the slab with one adsorbate, less those of the relaxed clean slab and the free adsorbate, so that a negative one means binding. It has no zero-point, thermal or spin–orbit term.", "method": "Plane-wave PAW DFT, with a dipole correction and Gaussian smearing of 0.2 eV, extrapolated to none. r²SCAN+rVV10 relaxed the slabs at a cutoff of 570 eV with a Γ-centred 3×3 mesh. rev-vdW-DF2 and vdW-DF2 each relaxed the lowest structure and its references again, with no search of its own (so a looser form may be lower in it) and with the slab scaled to its own lattice, at 510 eV (570 for vdW-DF2). The free adsorbate is in a box, at Γ with 0.01 eV of smearing, relaxed from a conformer that the learned potential OrbMol chose. The DFT code's cutoffs are the middle of a smooth edge, and its single points have its search for lower electronic states. The slab's runs have no spin.", "slab": "The slab was cut from the bulk crystal, with 4 atomic layers. The lowest 2 are held at the bulk's places. Its cell has 64 Pt, and one adsorbate on one side, which is 0.94 per nm².", "search": "The learned potential PET-MAD with D3 and another learned potential proposed poses from 240 starts and 48 further moves. DFT took a few steps in 16 trials, and went on to relax 10. The search was for the whole molecule, and didn't look for its reactions, whose products may lie much lower. Starts were put in contact, so a barrier may lie between the gas and a structure here.", "known_errors": "Against 16 measured energies of NH₃ and small organic molecules on Cu, Ag, Au and Pt, r²SCAN+rVV10 failed our check. It missed them by 0.22 eV on average (31% of their mean), always binding too strongly, and changes between like cases by 0.22 eV (42%). The other methods' errors in the energies were 11% in rev-vdW-DF2, 34% in vdW-DF2 and 55% in RPBE (4 cases). None of those adsorbates had Al. Against the RPA on its own structures, on Cu, Ru, Mo and TiN, r²SCAN+rVV10 bound molecules more strongly by 0.42 eV on average (44%, in 38 cases), and atoms and radicals by 0.45 eV (12%, in 17). rev-vdW-DF2 did so by 21% and 13%. In 70 random cases, two searches that were at least as thorough as this one differed by over 0.05 eV in five (by up to 1.2 eV, or about 50%), and in a sixth only one of them found a minimum with the molecule whole. So a lower structure is missed in a few per cent or more. In 25 cases, 1.3 to 2 times the area moved the energy by 0.02 eV on average (1%), and 0.19 at most. On ten metallic faces two more held layers moved CO's and O's energies by 0.06 eV on average (2%), and by 0.13 at most.", "notes": ["The energies here count from the unsheared slab, with the crystal's own stacking.", "The energies count from a single molecule, but its vapour can be largely dimers or larger clusters, from which it would bind less strongly."], "adsorption_energy_eV": {"r²SCAN+rVV10": -0.69, "rev-vdW-DF2": -0.49, "vdW-DF2": -0.6}, "agreement": "The 3 functionals agree on the sign. They span 0.20 eV, or 29% of r²SCAN+rVV10's value.", "the_same_from_half_of_Al2Me6_eV": {"r²SCAN+rVV10": -0.13, "rev-vdW-DF2": -0.05, "vdW-DF2": -0.38}, "lower_product_from_another_start": {"about": "So in r²SCAN+rVV10 the whole adsorbate is at best metastable. The barrier to this wasn't calculated and may be high, and other products may lie lower.", "binding": "It is split into CH3Al (bonded to the surface's Pt) and 2 × CH3 (bonded to the surface's Pt). Within the adsorbate 2 Al–C bonds opened.", "energy_from_the_same_zero_eV": {"r²SCAN+rVV10": -3.87, "rev-vdW-DF2": -3.43, "vdW-DF2": -2.68}}, "log10_of_the_desorption_rate_per_s": {"about": "Only an estimate, which takes the binding energy for the barrier. Its prefactor of 1e16 per second is assumed, and could be off by two or three powers of ten. Each 0.1 eV of error in the energy is about another, and r²SCAN+rVV10 mostly binds too strongly, so the true rate is probably higher, and may lie outside the range. A reaction may come first.", "150 °C": {"r²SCAN+rVV10": 8, "range_over_the_functionals": [8, 10]}, "300 °C": {"r²SCAN+rVV10": 10, "range_over_the_functionals": [10, 12]}}, "in_r²SCAN+rVV10": {"geometry": {"about": "A bond here is a distance within 0.4 Å of the sum of two covalent radii, or 0.3 Å with H.", "binding": "1 of its C is bonded to 1 Pt of the surface.", "bonds_to_the_surface": {"adsorbate C (which had bonds to 1 Al and 3 H) to surface Pt": {"ang": [2.08], "bond_index_ICOBI": [0.53]}}, "height_of_its_lowest_C_over_the_outermost_Pt_ang": 2.18, "its_most_changed_bonds_free_and_adsorbed_ang": {"Al–C": [[1.953, 2.106], [1.953, 1.922], [1.953, 1.932]], "C–H": [[1.095, 1.119], [1.095, 1.114], [1.092, 1.097], [1.092, 1.088]]}, "largest_move_in_the_slab_but_for_H_ang": {"Pt": 0.12}, "shortest_distance_to_its_periodic_images_ang": 6.82}, "parts_of_the_energy_eV": {"straining_the_slab": 0.07, "straining_the_adsorbate": 1.76, "joining_the_two_in_those_shapes": -2.52}, "rVV10's_term_within_the_whole_eV": -0.43, "bader_charges_e": {"net_on_the_adsorbate's_atoms": 0.45, "at_its_closest_bonds_before_and_after": {"adsorbate C (which had bonds to 1 Al and 3 H)": [-0.75, -0.47], "surface Pt": [-0.05, 0.08]}}, "dipole_of_the_free_adsorbate_debye": 0.0, "work_function_clean_and_covered_eV": [5.82, 3.96], "d_band_centre_of_the_clean_site_from_the_fermi_level_eV": {"Pt": -2.36}, "structure": {"about": "In Å, from the slab's nearest atom, with z along the outward normal.", "cell_ang": [[11.102, 0.0, 0.0], [-5.551, 9.615, 0.0], [0.0, 0.0, 28.0]], "adsorbate": ["Al 1.26 -0.68 3.74", "C 2.69 -1.92 3.39", "H 2.35 -2.75 2.77", "H 3.13 -2.32 4.31", "H 3.49 -1.43 2.81", "C 0.15 -0.05 2.07", "H 0.05 -1.15 2.19", "H 1.17 0.40 2.09", "H -0.62 0.54 2.56", "C 0.54 0.15 5.33", "H -0.51 -0.12 5.47", "H 1.08 -0.14 6.23", "H 0.58 1.24 5.25"], "nearest_atoms_of_the_slab": ["Pt 0.00 0.00 0.00", "Pt 2.82 0.00 -0.13", "Pt 1.41 -2.44 -0.13", "Pt -1.39 -2.43 -0.12", "Pt 1.41 2.42 -0.13", "Pt 4.18 -2.41 -0.12", "Pt -1.39 2.42 -0.12", "Pt -2.79 0.00 -0.12", "Pt 2.79 -4.81 -0.11", "Pt 5.56 -0.01 -0.11"]}}, "as_the_other_functionals_relaxed_it": {"rev-vdW-DF2": {"lattice_longer_by_percent": 0.7, "bond_from_its_C_to_Pt_ang": 2.1}, "vdW-DF2": {"lattice_longer_by_percent": 4.9, "binding": "Its Al is near enough to the surface's Pt for a long or partial bond.", "distance_from_its_Al_to_Pt_ang": 3.01}}, "orbital_levels_from_the_vacuum_eV": {"about": "An empty level within 1.2 eV of the vacuum is left out.", "r²SCAN+rVV10": {"free_adsorbate": {"highest_filled": -6.51}}}, "runs_below": "They are those on the slab with its adsorbate, and any that ran out of memory. The references' had like inputs, and are left out with their warnings. The first steps were stopped after six on purpose, which the DFT code can call a failure.", "run_times": ["relaxations with a learned potential, and not DFT (77 atoms): 48 s on one shared H100.", "search for poses with the learned potential PET-MAD-S 1.6.0 and D3 (77 atoms): 1,281 s on 16 vCPUs (AMD EPYC).", "r²SCAN+rVV10 first steps from several poses in the DFT code, 5 runs (77 atoms): 550 to 2,232 s each on 8 vCPUs (AMD EPYC).", "r²SCAN+rVV10 relaxation, 8 runs (77 atoms): 213 to 1,567 s each on 8 vCPUs (AMD EPYC, Intel Xeon).", "r²SCAN+rVV10 single point, 4 runs (77 atoms): 520 to 1,045 s each on 8 vCPUs (AMD EPYC).", "rev-vdW-DF2 relaxation, 2 runs (77 atoms): 530 to 1,268 s each on 8 vCPUs (AMD EPYC).", "rev-vdW-DF2 single point, 2 runs (77 atoms): 172 to 216 s each on 8 vCPUs (AMD EPYC).", "vdW-DF2 relaxation, 2 runs (77 atoms): 1,141 to 2,137 s each on 8 vCPUs (AMD EPYC, Intel Xeon).", "vdW-DF2 single point, 2 runs (77 atoms): 110 s each on 16 vCPUs (AMD EPYC).", "run in the DFT code that needed more memory: 50 s on 8 vCPUs (AMD EPYC)."]}